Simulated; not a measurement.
{"formula": "RaCo2N2", "space_group": "I4/mcm", "property": "magnetocrystalline anisotropy and orbital moments", "method": {"name": "r²SCAN with spin–orbit coupling, in the projected form, by second variation, summed by tetrahedra, without the spins' canting", "program": "dft", "known_error": "On 20 ferromagnetic metals in our tests, given their measured structures and orders, it had the measured easy direction for 16 and the anisotropy constant within a factor of two for 10, but another order can reverse its sign. r²SCAN has no unique form for spins that can tilt. On 60 random magnets with small cells, in the DFT code but with smearing, older PAW data and coarser k-meshes, the spin–orbit part in its multicollinear form, which we trust less, differed from the projected form's by a median of 21%, and had the other sign for 6."}, "notes": ["With so heavy an element, second variation can be a third off a self-consistent result.", "The anisotropy is for 0 K, and includes the dipolar energy. We haven't tested the orbital moments against measurements.", "The remaining notes are on the crystal's structure and ground state.", "One compound that might be among its lowest competing phases, RaCoN (structure by analogy, space group Pnma, with 60 atoms in its primitive cell), went uncalculated, so the energy above the hull may be too low.", "Nearly all the compounds of Ra from which the hull is built are copies of like elements' compounds, so a missing competing phase is likelier than usual.", "r²SCAN puts the magnetic metals Cr, Fe and Co too low in energy beside many of their compounds, so this crystal's energy above the hull may be too high."], "caution": "The crystal's structure or ground state is in some doubt; see the notes after the results.", "structure": {"cell": {"a": 6.069, "c": 9.389}, "sites": [["Ra", "4a", 0, 0, 0.25], ["Co", "8h", 0.1317, 0.6317, 0], ["N", "8h", 0.336, 0.836, 0]], "relaxed_in": "r²SCAN", "starting_structure": "a guess, made by putting other elements into another crystal's structure, with its cell estimated from like compounds, by learned potentials and a fit to DFT's volumes"}, "values": {"anisotropy_constant_MJ_per_m3": 0.18, "anisotropy_energy_meV_per_magnetic_atom": 0.048, "easy_axis": "b", "hard_axis": "a", "direction_is_clear_of_the_k_point_error": true, "orbital_moments_μB": {"spins along b": {"Co": 0.039}, "spins along c": {"Co": 0.028}}}, "ground_state": {"method": "r²SCAN", "program": "dft", "energy_above_hull_meV_per_atom": 22, "magnetic_order": "antiferromagnetic"}, "notes_on_the_results": {"notes": ["In the calculated order, spins are opposed in all of the Co–Co pairs at 2.26 Å. The real crystal's pattern can be another.", "Spin–orbit coupling is added to the collinear state by second variation. In r²SCAN the spin moments within atomic spheres are Co ±0.76 μB.", "The easiest direction is b. Spins along c cost 0.048 meV per magnetic atom more, and along a, the hardest, 0.116. The barrier between the first two is K = 0.179 MJ/m³, to within about 0.050 from the k-points and how they are summed. The order has less symmetry than the crystal, and these directions are for one of its domains.", "In meV per magnetic atom, the energy along c less that along b is made of +0.0338 from spin–orbit coupling in second variation with smearing, +0.0149 from removing the smearing and −0.0006 from the dipolar fields between the atoms (without a sample's shape). Half the change in each element's spin–orbit energy is Ra −0.0035, Co +0.0362, N −0.0020. That splits what two elements cause together equally between them, and would add up to the first part if second order were exact.", "Orbital moments are means over a site's atoms, projected on orthogonalised (Löwdin) atomic orbitals, in second variation, and positive where parallel to the atom's spin.", "The dipolar part is summed over the spin density of the run without spin–orbit coupling. It leaves out each atom's field on itself, taking an atom to be all the points that lie nearest to it.", "In its projected form, r²SCAN sees the spin density only along the direction that is being tested, so a tilt of the spins away from that direction has no exchange field. Symmetry lets the spins cant when they lie along some of these directions. The projected form leaves out the energy of that canting, which can exceed the whole anisotropy, and reverse its sign.", "The finest k-mesh has 864 points. The directions' energies are summed on it by tetrahedra, which have no smearing but converge more slowly with the k-mesh. The density, the spin and orbital moments and the elements' shares have a Gaussian smearing of 0.1 eV. The PAW data and the cutoff, of 561 eV, are the defaults of the DFT code.", "The remaining notes are on the crystal's structure and ground state.", "DFT often gives a metal weak moments that the real one lacks, so this one's may not be real.", "In its magnetic order, a distortion strains the crystal by up to 0.5% and shifts atoms by up to 0.03 Å, which is averaged out in the structure that is given."]}, "run_times": {"this_property": ["r²SCAN single point (20 atoms, 108 k-points, spin-polarised): 35 s on 8 vCPUs (Intel Xeon).", "NumPy and SciPy, dipolar sum over the spin density: 8 s on 8 vCPUs (Intel Xeon).", "r²SCAN single point with force-theorem magnetic anisotropy, continued from the converged state (20 atoms, 108 k-points, 864-point k-mesh for the non-self-consistent bands, spin-polarised): 6.3 min on 8 vCPUs (Intel Xeon).", "Together these used 56 vCPU-minutes."]}}